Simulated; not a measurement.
{"title": "Be dissolved in WSi₂", "series": ["Be in silicides, between the sites", "Be in silicides, on a metal's site", "Be in silicides, on a non-metal's site", "Guests in WSi₂, between the sites", "Guests in WSi₂, on the Si site", "Guests in WSi₂, on the W site"], "method": "Plane-wave PAW DFT in our DFT code, in a neutral periodic cell of the ideal crystal, of fixed size, at 0 K, with no zero-point energy or spin–orbit coupling. The learned potential PET-OMat-S 1.0 proposed starting structures, and gives none of the values. r²SCAN relaxed them with quicker settings: a 2×2×2 k-mesh, a smearing of 0.2 eV, coarser grids, larger cores for a host's late metals, and plane waves that fade out around 390 eV. r²SCAN's energies are single points at those structures, on a 5×5×5 mesh (interpolated from a coarser one) with that cutoff at 390 eV and a search for lower electronic and magnetic states, and are extrapolated from a smearing of 0.1 eV to none. PBEsol, RPBE and optB86b-vdW gave single points on the coarse mesh, with spin only where r²SCAN has moments and with those structures stretched to each one's own lattice, and take r²SCAN's correction for the mesh.", "definitions": "A solution energy is that of putting one guest atom in the crystal, and is positive where that costs energy. The guest comes from hexagonal close-packed Be. A removed host atom goes to a reservoir at either of two limits. Each is where the host meets that pure element (body-centred cubic W; diamond-cubic Si) or, if that comes first, where the other element's vacancies cost nothing. Each method has its own limits, which are named as in r²SCAN. These are outer bounds, which ignore antisites, the host's other compounds and any that the guest would form. A relaxation volume is by how much the defect would swell the crystal at a fixed shape (which the bulk modulus also assumes), from the cell's pressure. The strain energy is roughly what that swelling would take off the solution energy, and hasn't been taken off. A route's highest saddle includes the making of any vacancy, and so is its activation energy in equilibrium, along its easiest direction. Routes and sites that aren't listed aren't compared, and may be lower.", "known_errors": "These solution energies haven't been checked against measurements. Interstitials' barriers in compounds haven't been checked against measurements. In compounds, activation energies were on average 51% off the measured ones, and 9 of 10 were too high. That misses our mark for the values. In tests, a final mesh 1.6 times as dense moved 9 solution energies by 0.03 eV on average (0.9% of their size, and 0.06 eV at most). Cells of twice the size moved 15 solution energies by 0.05 eV on average (1.4% of their size, and 0.19 eV at most). VASP in our DFT code's place moved 9 solution energies by 0.01 eV on average (0.3% of their size, and 0.03 eV at most).", "doubts": ["Some of these results are doubtful; see the notes after them."], "host": {"name": "WSi₂", "structure": "tetragonal MoSi₂ type", "space_group": "I4/mmm (139)", "r²SCAN lattice constants, Å": [3.212, 3.212, 7.804], "r²SCAN bulk modulus, GPa": 234, "supercell": "192 sites, at least 15.03 Å from their images", "formation energy, eV per atom": {"r²SCAN": -0.31, "PBEsol": -0.45, "RPBE": -0.3, "optB86b-vdW": -0.31}, "r²SCAN mean Bader charges, e": {"W": 0.09, "Si": -0.04}, "r²SCAN chemical potentials, in eV from the pure elements'": {"W-rich": {"W": 0.0, "Si": -0.47}, "Si-rich": {"W": -0.94, "Si": 0.0}}}, "sites": {"on the W site": {"solution energy, eV": {"against pure W": {"r²SCAN": 3.8, "PBEsol": 3.52, "RPBE": 3.34, "optB86b-vdW": 3.42}, "W-rich": {"r²SCAN": 3.8, "PBEsol": 3.52, "RPBE": 3.34, "optB86b-vdW": 3.42}, "Si-rich": {"r²SCAN": 2.87, "PBEsol": 2.18, "RPBE": 2.43, "optB86b-vdW": 2.5}}, "agreement": "r²SCAN, PBEsol, RPBE and optB86b-vdW put its value against pure W from 3.34 to 3.80 eV, a spread of 12% of r²SCAN's value.", "in r²SCAN": {"guest's nearest atoms' distances, Å": {"Si": [2.46, 2.46, 2.5, 2.5, 2.62, 2.62, 2.76, 2.76, 2.8, 2.8], "W": [2.89, 3.16]}, "guest's Bader charge, e": 1.54, "guest's Bader volume, Å³": 2.8, "guest's moment, μB": 0.0, "relaxation volume, Å³": -0.4, "those distances in the perfect crystal, Å": {"Si": [2.61, 2.61, 2.61, 2.61, 2.61, 2.61, 2.61, 2.61, 2.61, 2.61], "W": [3.21, 3.21, 3.21, 3.21]}, "guest's distance from the site, Å": 0.28, "largest move of a host atom, Å": 0.05, "strain energy of the fixed cell, eV": 0.0, "atoms around the guest (x y z from it, Å)": "Si -1.61 -1.35 -1.29; Si -1.61 -1.35 1.29; Si 1.67 -1.34 -1.28; Si 1.67 -1.34 1.28; Si 0.04 0.27 2.60; Si 0.04 0.27 -2.60; Si -1.56 1.90 -1.26; Si -1.57 1.90 1.26; Si 1.64 1.89 1.26; Si 1.64 1.89 -1.26; W 0.04 -2.89 0.00; W -3.15 0.28 0.00; W 3.23 0.28 0.00; W 0.04 3.49 0.00"}}, "on the Si site": {"solution energy, eV": {"against pure Si": {"PBEsol": 0.41, "RPBE": 0.14, "optB86b-vdW": 0.2}, "W-rich": {"PBEsol": -0.26, "RPBE": -0.31, "optB86b-vdW": -0.26}, "Si-rich": {"PBEsol": 0.41, "RPBE": 0.14, "optB86b-vdW": 0.2}}, "in r²SCAN": {"guest's nearest atoms' distances, Å": {"Si": [2.46, 2.55, 2.55, 2.55, 2.56, 3.18, 3.18, 3.18, 3.18], "W": [2.62, 2.62, 2.62, 2.62, 2.67]}, "guest's Bader charge, e": 1.49, "guest's Bader volume, Å³": 2.6, "guest's moment, μB": 0.0, "relaxation volume, Å³": -2.7, "those distances in the perfect crystal, Å": {"Si": [2.58, 2.63, 2.63, 2.63, 2.63, 3.21, 3.21, 3.21, 3.21], "W": [2.61, 2.61, 2.61, 2.61, 2.61]}, "guest's distance from the site, Å": 0.03, "largest move of a host atom, Å": 0.09, "strain energy of the fixed cell, eV": 0.0, "atoms around the guest (x y z from it, Å)": "Si 0.00 0.00 2.46; Si -1.54 -1.55 -1.32; Si -1.54 1.55 -1.32; Si 1.55 -1.54 -1.32; Si 1.55 1.55 -1.32; W -1.62 -1.62 1.27; W -1.62 1.62 1.27; W 1.62 1.62 1.27; W 1.62 -1.62 1.27; W 0.00 0.00 -2.67; Si -3.18 0.00 -0.03; Si 0.00 -3.18 -0.03; Si 3.18 0.00 -0.03; Si 0.00 3.18 -0.03"}}, "added, as an interstitial": {"solution energy, eV": {"r²SCAN": 2.43, "PBEsol": 2.5, "RPBE": 2.41, "optB86b-vdW": 2.38}, "agreement": "r²SCAN, PBEsol, RPBE and optB86b-vdW put it from 2.38 to 2.50 eV, a spread of 5% of r²SCAN's value.", "in r²SCAN": {"form": "The guest lies off the sites, 1.74 Å from the nearest.", "guest's nearest atoms' distances, Å": {"Si": [2.01, 2.01, 2.02, 2.02], "W": [2.5, 2.5, 2.5, 2.5]}, "guest's Bader charge, e": 1.39, "guest's Bader volume, Å³": 2.0, "guest's moment, μB": 0.0, "relaxation volume, Å³": 9.2, "atoms around the guest (x y z from it, Å)": "Si 0.00 -1.88 -0.72; Si 1.88 0.00 0.72; Si -1.88 0.00 0.72; Si 0.00 1.88 -0.72; W 0.00 -1.60 1.92; W 1.60 0.00 -1.92; W -1.60 0.00 -1.92; W 0.00 1.60 1.92", "strain energy of the fixed cell, eV": 0.02}}}, "compared": {"W-rich": {"lowest of these sites": {"r²SCAN": "Si site", "PBEsol": "Si site", "RPBE": "Si site", "optB86b-vdW": "Si site"}, "each route's highest saddle over the guest on its lowest site, eV": {"as an interstitial": {"r²SCAN": 5.75, "PBEsol": 5.55, "RPBE": 5.35, "optB86b-vdW": 5.31}, "by Si vacancies": {"r²SCAN": 2.7, "PBEsol": 2.68, "RPBE": 2.34, "optB86b-vdW": 2.47}}, "lowest of these routes": {"r²SCAN": "by Si vacancies", "PBEsol": "by Si vacancies", "RPBE": "by Si vacancies", "optB86b-vdW": "by Si vacancies"}}, "Si-rich": {"lowest of these sites": {"r²SCAN": "Si site", "PBEsol": "Si site", "RPBE": "Si site", "optB86b-vdW": "Si site"}, "each route's highest saddle over the guest on its lowest site, eV": {"as an interstitial": {"r²SCAN": 5.28, "PBEsol": 4.88, "RPBE": 4.9, "optB86b-vdW": 4.85}, "by Si vacancies": {"r²SCAN": 3.16, "PBEsol": 3.35, "RPBE": 2.79, "optB86b-vdW": 2.93}}, "lowest of these routes": {"r²SCAN": "by Si vacancies", "PBEsol": "by Si vacancies", "RPBE": "by Si vacancies", "optB86b-vdW": "by Si vacancies"}}}, "notes_on_the_results": {"doubts": ["In r²SCAN the guest and a vacancy on the Si sites still repel by 0.46 eV when 4.51 Å apart. If that comes from the cell's size, that site's solution, binding and activation energies are off by up to as much.", "The route as an interstitial has doubts, which its own record lists.", "The route by Si vacancies has doubts, which its own record lists."]}, "run_times": ["r²SCAN relaxation of the perfect supercell, in our DFT code (192 atoms): 130 s on 16 vCPUs (AMD EPYC).", "r²SCAN single points at the full cutoff, on the fine mesh with a search for lower electronic states, and on the coarse mesh, in our DFT code (192 atoms): 956 s on 32 vCPUs (AMD EPYC).", "single points in PBEsol, RPBE, optB86b-vdW, in our DFT code (192 atoms): 189 s on 8 vCPUs (AMD EPYC).", "relaxations of a reference crystal or molecule in each functional, in our DFT code, 8 runs (1 to 8 atoms): 4 to 53 s each on 8 vCPUs (AMD EPYC).", "a search for single sites' forms with the learned potential PET-OMat-S 1.0, which only proposes structures, 2 runs (192 atoms): 97 to 142 s each on 4 vCPUs (AMD EPYC).", "r²SCAN relaxations of one site, in our DFT code, 2 runs (192 atoms): 217 to 414 s each on 8 vCPUs (Intel Xeon 6975P-C).", "r²SCAN single points at the full cutoff, on the fine mesh with a search for lower electronic states, and on the coarse mesh, in our DFT code, 5 runs (192 to 193 atoms): 45 to 52 s each on one H100.", "single points in PBEsol, RPBE, optB86b-vdW, in our DFT code, 3 runs (192 to 193 atoms): 15 to 24 s each on one H100.", "a search for forms and paths with the learned potential PET-OMat-S 1.0, which only proposes structures (193 atoms): 4,492 s on 8 vCPUs (AMD EPYC).", "a stretch of the search for the lowest path, which is many r²SCAN relaxations and elastic bands, in our DFT code (193 atoms): 158 s on one H100."]}